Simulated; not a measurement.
{"formula": "Ca12Al14O33", "space_group": "I-4", "property": "cell", "units": {"volume": "Å³ per atom", "a": "Å", "c": "Å"}, "notes": ["A calculated cell leaves out zero-point and thermal expansion, unless its method names them.", "The starting structure is a calculated one from the Alexandria database, with 59 atoms in the primitive cell.", "The real crystal has an extra oxide ion in a sixth of its cages, at random. This is an ordered model of it.", "A method without structure_from relaxed the crystal itself. Its time sums all of its runs on this crystal, with any search of magnetic orders. A method with structure_from starts from that ground state, whose runs its time leaves out, and so does one with relaxed_again_from, which then relaxes the crystal by its own method. Runs on elements and free atoms, which many crystals share, are mostly left out too. Machines differ, so like runs' times can differ severalfold. K-points are counted before symmetry."], "calculated": {"the local density approximation": [{"method": "LDA", "program": "our DFT code", "values": {"volume": 14.02, "a": 11.86, "c": 11.759}, "vCPU_hours": 0.37, "longest_run": "Our DFT code, LDA single point with band energies (59 atoms, 16 k-points, bands at 3 k-points): 27 s on 4 vCPUs (AMD EPYC)"}], "GGAs": [{"method": "AM05", "program": "VASP 6.6.1", "values": {"volume": 14.6, "a": 12.023, "c": 11.921}}, {"method": "BLYP", "program": "our DFT code", "values": {"volume": 15.2, "a": 12.186, "c": 12.077}, "vCPU_hours": 0.52, "longest_run": "Our DFT code, BLYP single point (59 atoms, 45 k-points): 32 s on 16 vCPUs (AMD EPYC)"}, {"method": "PBE", "program": "VASP 6.6.1", "values": {"volume": 14.92, "a": 12.109, "c": 12.005}}, {"method": "PBE", "program": "our DFT code", "values": {"volume": 14.93, "a": 12.111, "c": 12.007}, "vCPU_hours": 0.51, "longest_run": "Our DFT code, PBE relaxation (59 atoms, 16 k-points, 5 steps): 28 s on 16 vCPUs (AMD EPYC)"}, {"method": "PBEsol", "program": "our DFT code", "values": {"volume": 14.5, "a": 11.993, "c": 11.892}, "vCPU_hours": 0.46, "longest_run": "Our DFT code, PBEsol single point (59 atoms, 4×4×4 k-mesh): 40 s on 16 vCPUs (AMD EPYC)"}, {"method": "PBEsol", "program": "VASP 6.6.1", "values": {"volume": 14.5, "a": 11.994, "c": 11.893}}, {"method": "revPBE", "program": "our DFT code", "values": {"volume": 15.27, "a": 12.204, "c": 12.098}, "vCPU_hours": 0.33, "longest_run": "Our DFT code, revPBE single point (59 atoms, 16 k-points, spin-polarised): 17 s on 16 vCPUs (Intel Xeon)"}, {"method": "RPBE", "program": "our DFT code", "values": {"volume": 15.38, "a": 12.234, "c": 12.126}, "vCPU_hours": 0.49, "longest_run": "Our DFT code, RPBE single point (59 atoms, 45 k-points): 33 s on 16 vCPUs (AMD EPYC)"}], "GGAs with dispersion forces": [{"method": "BEEF-vdW", "program": "VASP 6.6.1", "values": {"volume": 15.05, "a": 12.147, "c": 12.04}}, {"method": "optB86b-vdW", "program": "VASP 6.6.1", "values": {"volume": 14.65, "a": 12.035, "c": 11.934}}, {"method": "optB88-vdW", "program": "VASP 6.6.1", "values": {"volume": 14.69, "a": 12.048, "c": 11.945}}, {"method": "PBE+D3", "program": "our DFT code", "values": {"volume": 14.63, "a": 12.027, "c": 11.93}, "vCPU_hours": 0.62, "longest_run": "Our DFT code, PBE+D3 single point (59 atoms, 45 k-points): 72 s on 16 vCPUs (Intel Xeon)"}, {"method": "rev-vdW-DF2", "program": "VASP 6.6.1", "values": {"volume": 14.68, "a": 12.043, "c": 11.941}}, {"method": "revPBE+D3", "program": "our DFT code", "values": {"volume": 14.67, "a": 12.037, "c": 11.948}, "vCPU_hours": 0.46, "longest_run": "Our DFT code, revPBE+D3 single point (59 atoms, 16 k-points, spin-polarised): 33 s on 16 vCPUs (Intel Xeon)"}, {"method": "rVV10", "program": "VASP 6.6.1", "values": {"volume": 14.88, "a": 12.098, "c": 11.997}}, {"method": "vdW-DF-cx", "program": "VASP 6.6.1", "values": {"volume": 14.61, "a": 12.024, "c": 11.925}}, {"method": "vdW-DF2", "program": "VASP 6.6.1", "values": {"volume": 15.28, "a": 12.206, "c": 12.101}}, {"method": "vdW-DF3-opt2", "program": "VASP 6.6.1", "values": {"volume": 14.61, "a": 12.024, "c": 11.922}}], "meta-GGAs": [{"method": "LAK", "program": "VASP 6.6.1", "values": {"volume": 14.65, "a": 12.037, "c": 11.935}}, {"method": "MS2", "program": "VASP 6.6.1", "values": {"volume": 14.52, "a": 11.998, "c": 11.902}}, {"method": "revTPSS", "program": "VASP 6.6.1", "values": {"volume": 14.7, "a": 12.048, "c": 11.953}}, {"method": "r²SCAN", "program": "our DFT code", "values": {"volume": 14.53, "a": 12.002, "c": 11.903}, "vCPU_hours": 0.51, "longest_run": "Our DFT code, r²SCAN single point with band energies (59 atoms, 16 k-points, bands at 14 k-points): 29 s on 16 vCPUs (AMD EPYC)"}, {"method": "r²SCAN", "program": "VASP 6.6.1", "values": {"volume": 14.51, "a": 11.997, "c": 11.897}}, {"method": "r²SCAN", "program": "ABINIT 10.8.3", "values": {"volume": 14.53, "a": 12.003, "c": 11.904}}, {"method": "r²SCAN+D3", "program": "our DFT code", "values": {"volume": 14.4, "a": 11.964, "c": 11.867}, "vCPU_hours": 0.54, "longest_run": "Our DFT code, r²SCAN+D3 single point with band energies (59 atoms, 16 k-points, bands at 14 k-points): 38 s on 16 vCPUs (AMD EPYC)"}, {"method": "r²SCAN+D4", "program": "our DFT code", "values": {"volume": 14.43, "a": 11.974, "c": 11.877}, "vCPU_hours": 0.42, "longest_run": "Our DFT code, r²SCAN+D4 single point (59 atoms, 16 k-points, spin-polarised): 22 s on 16 vCPUs (Intel Xeon)"}, {"method": "r²SCAN+rVV10", "program": "our DFT code", "values": {"volume": 14.43, "a": 11.972, "c": 11.876}, "vCPU_hours": 0.46, "longest_run": "Our DFT code, r²SCAN+rVV10 single point with band energies (59 atoms, 16 k-points, bands at 14 k-points): 29 s on 16 vCPUs (Intel Xeon)"}, {"method": "SCAN", "program": "VASP 6.6.1", "values": {"volume": 14.43, "a": 11.975, "c": 11.876}}], "hybrid functionals": [{"method": "B3LYP", "program": "our DFT code", "values": {"volume": 14.79, "a": 12.076, "c": 11.972}, "vCPU_hours": 2.0, "longest_run": "Our DFT code, B3LYP single point (59 atoms, 16 k-points): 1.9 min on 32 vCPUs (Intel Xeon)"}, {"method": "HSE06", "program": "our DFT code", "values": {"volume": 14.56, "a": 12.01, "c": 11.91}, "vCPU_hours": 1.6, "longest_run": "Our DFT code, HSE06 relaxation (59 atoms, 2×2×2 k-mesh, 4 steps): 52 s on 32 vCPUs (Intel Xeon)"}, {"method": "HSE06", "program": "VASP 6.6.1", "values": {"volume": 14.55, "a": 12.007, "c": 11.906}}, {"method": "HSE06+D3", "program": "our DFT code", "values": {"volume": 14.21, "a": 11.911, "c": 11.819}, "vCPU_hours": 1.7, "longest_run": "Our DFT code, HSE06+D3 relaxation (59 atoms, 2×2×2 k-mesh, 5 steps): 72 s on 32 vCPUs (AMD EPYC)"}, {"method": "HSEsol", "program": "our DFT code", "values": {"volume": 14.25, "a": 11.924, "c": 11.827}, "vCPU_hours": 6.6, "longest_run": "Our DFT code, HSEsol single point (59 atoms, 16 k-points): 5.7 min on 32 vCPUs (Intel Xeon)"}, {"method": "PBE0", "program": "our DFT code", "values": {"volume": 14.55, "a": 12.007, "c": 11.907}, "vCPU_hours": 2.0, "longest_run": "Our DFT code, PBE0 single point (59 atoms, 16 k-points): 1.8 min on 32 vCPUs (Intel Xeon)"}, {"method": "r²SCAN0", "program": "our DFT code", "values": {"volume": 14.33, "a": 11.947, "c": 11.85}, "vCPU_hours": 1.5, "longest_run": "Our DFT code, r²SCAN0 single point (59 atoms, 16 k-points): 57 s on 32 vCPUs (AMD EPYC)"}, {"method": "r²SCANh", "program": "our DFT code", "values": {"volume": 14.45, "a": 11.979, "c": 11.882}, "vCPU_hours": 1.9, "longest_run": "Our DFT code, r²SCANh single point (59 atoms, 16 k-points): 97 s on 32 vCPUs (Intel Xeon)"}]}, "without_a_value": [{"methods": ["r²SCAN-L in VASP"], "why": "Our set-up doesn't run it."}, {"methods": ["OFR2 in VASP"], "why": "Our set-up doesn't run it."}]}